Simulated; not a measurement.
{"material": "amorphous SiO₂/largely crystalline HfO₂ with an oxide layer of 50% Tl and 50% Y", "family": "dipole layers between amorphous silica and largely crystalline hafnia", "design": {"dopant": "Y", "codopant": "Tl", "share": 50}, "added_cations_1e14_per_cm2": {"Tl": 3.63, "Y": 3.63}, "method": "Learned potentials made this structure. NEP89 quenched the two films, and PET-MAD relaxed them, and then, with every mass set to 25 u, melted the middle of the stack at 5000 K, held it at 3200 K for 4.5 ps, cooled it to 1400 K in 9 ps and then to 100 K, and relaxed it. r²SCAN at 500 eV (PAW, Γ point, dipole correction) then relaxed it for up to 12 steps, towards 0.12 eV/Å. Atoms tagged 0 stayed where the potentials put them, and those tagged 2 moved as one body. The undoped stacks' and crystalline oxides' values were calculated beforehand in the DFT code, with the same PAW files. A threshold shift is the vacuum step of a blank, which is the same stack with a layer of HfO₂, less this stack's.", "check_against_measurements": "This method missed its check: for six elements, differences between mean shifts were 0.32 V off, where 0.25 was allowed and predicting no change gives 0.44. That supports a large change's direction, and not its size. The other quantities are unchecked. No measured shift was compared for Tl. Measured with Y alone, in other stacks: −0.14 V for 0.1 nm of its oxide, and −0.22 V for 0.7 nm (Zheng et al., IEEE Transactions on Electron Devices, 2022).", "limits": "There is no silicon channel, gate metal or fixed charge, and the layer was put at the interface by hand. The potentials have no explicit long-range electrostatics. PET-MAD's energies favour large dipoles more than r²SCAN's do, so it probably exaggerates differences between layers. The slab's free faces can set its gap. The melt's height is fixed by an assumed volume for each oxide, which the added thickness mostly repeats.", "note": "This is one small glass. Its step scatters from glass to glass by 0.6 to 1.2 V, depending on the layer, so only the mean of many is a prediction. A state's shares are as the DFT code divides it among the atoms, and another division would give other shares.", "zero_of_the_shifts": "The blank only adds HfO₂ to HfO₂, which should shift nothing, yet its vacuum step lies 0.26 ± 0.05 V from that of the stack with no layer, for an unknown cause. So the zero of these shifts is unsure by about that much, and those from the blank were mostly more negative than the measured ones.", "threshold_shift_of_all_cells_V": {"mean": -0.823, "standard_error": 0.08, "cells": 124, "mean_from_the_stack_with_no_layer": -0.56}, "r2SCAN": {"vacuum_step_hafnia_less_silica_eV": -1.265, "slab_gap_eV": 3.878, "highest_filled_state_shares": {"O": 0.67, "Si": 0.03, "Hf": 0.01, "Tl": 0.29, "Y": 0.01}, "lowest_empty_state_shares": {"O": 0.4, "Si": 0.0, "Hf": 0.56, "Tl": 0.02, "Y": 0.01}, "threshold_shift_V": 0.163, "largest_force_left_eV_per_angstrom": 0.115, "dopants": {"Tl": {"effective_coordination_number": 4.55, "oxygen_bond_angstrom": 2.775, "share_of_its_oxygens_on_Si": 0.84, "share_of_its_oxygens_on_Hf": 0.42}, "Y": {"effective_coordination_number": 4.84, "oxygen_bond_angstrom": 2.213, "share_of_its_oxygens_on_Si": 0.61, "share_of_its_oxygens_on_Hf": 0.5}}, "Si_O_Si_bridges": 38, "oxygens_on_one_Si": 20, "O_O_bonds": 0}, "structure_from_the_learned_potentials": {"cell_angstrom": [10.5, 10.5, 29.0], "elements": "O Si O Si O O Si Si O Si O Si O O O O Si O O O O Si Si O O O Si O O O O O Si O O O O Si O O O O Si O O Si Si Si O O O Si O O Si O O O O O O Si Si O O O O O Si Si Si Si O O O O O Hf O Hf O Hf O O O O Hf O O O Hf O O O Hf Hf O O O O O Hf O O O Hf O O O O O Hf Hf Hf Hf Hf Hf O O Hf O O O O Hf Hf O Hf O O Hf O Hf O O O O Hf Hf Hf O O O O O Tl Y O O Y O O O Y O Tl Tl O Y Tl", "tags": "1100011110000011101010000110011010101000100101000000110010011111111111001212111211112212122112111112212212221221121221222122121222221111221212111111111111111111", "positions_angstrom": [[2.359, 8.476, 13.332], [7.062, 1.531, 12.656], [5.775, 4.204, 5.46], [0.482, 7.724, 6.103], [7.397, 4.171, 7.47], [2.946, 4.001, 9.898], [5.8, 0.861, 10.061], [5.78, 6.003, 14.878], [2.025, 8.639, 16.374], [7.151, 4.893, 6.023], [1.87, 5.605, 8.339], [2.647, 4.184, 8.349], [4.549, 8.046, 6.361], [10.038, 4.964, 7.335], [6.497, 2.215, 9.429], [8.57, 5.66, 11.881], [6.512, 6.372, 9.666], [0.224, 9.252, 5.559], [7.447, 7.741, 9.751], [6.677, 8.81, 7.474], [5.784, 1.031, 11.691], [1.114, 0.074, 6.012], [10.056, 5.0, 5.704], [2.691, 8.866, 8.264], [0.391, 0.531, 7.38], [8.884, 4.507, 14.235], [2.746, 5.265, 14.029], [0.072, 7.45, 7.679], [1.223, 1.496, 5.23], [10.202, 6.096, 9.84], [8.086, 0.338, 13.109], [8.544, 4.627, 5.199], [3.266, 9.443, 9.768], [0.797, 4.043, 5.223], [5.271, 7.388, 15.614], [3.434, 2.932, 5.515], [6.863, 10.191, 9.746], [5.918, 7.465, 6.992], [4.088, 4.281, 7.614], [10.306, 6.548, 5.221], [2.398, 5.358, 12.48], [8.363, 1.619, 7.565], [0.286, 5.98, 8.359], [9.692, 3.705, 10.27], [2.669, 10.062, 6.065], [8.582, 5.888, 13.46], [9.507, 0.617, 8.187], [7.537, 9.067, 8.82], [5.611, 6.534, 8.285], [2.092, 7.518, 6.051], [8.942, 9.605, 8.292], [4.738, 3.371, 6.417], [7.964, 2.4, 11.599], [9.686, 1.173, 9.709], [7.131, 2.637, 7.954], [1.788, 3.089, 7.477], [7.654, 5.234, 9.589], [5.706, 2.26, 7.188], [6.842, 6.506, 6.055], [9.894, 6.793, 13.772], [4.313, 0.254, 9.617], [9.424, 2.244, 10.908], [6.774, 6.847, 20.171], [5.541, 6.08, 10.892], [10.453, 1.906, 12.087], [3.928, 8.155, 10.429], [1.731, 0.552, 13.448], [2.13, 9.929, 10.909], [1.711, 9.699, 12.508], [9.011, 5.154, 10.444], [1.808, 2.898, 5.839], [3.081, 8.616, 6.699], [2.107, 0.075, 20.14], [2.185, 8.927, 23.797], [0.514, 2.85, 18.04], [5.686, 8.925, 23.793], [5.777, 0.744, 19.78], [0.582, 6.603, 19.701], [8.152, 10.223, 17.748], [3.936, 2.527, 23.359], [3.43, 5.75, 17.835], [3.825, 1.412, 19.537], [6.519, 2.296, 13.942], [2.263, 7.859, 19.889], [3.938, 3.997, 21.968], [7.438, 3.996, 21.977], [7.764, 1.086, 19.457], [2.194, 6.484, 23.741], [7.821, 7.038, 19.015], [0.435, 4.0, 21.98], [7.435, 2.523, 23.363], [9.264, 0.017, 20.175], [3.966, 2.964, 18.298], [9.185, 6.483, 23.748], [3.983, 6.849, 19.636], [0.473, 1.443, 19.736], [3.393, 0.303, 17.974], [0.574, 0.29, 18.002], [2.308, 5.329, 20.136], [2.189, 3.676, 23.789], [7.44, 1.271, 21.777], [10.002, 0.671, 13.613], [3.944, 6.525, 21.783], [0.428, 1.274, 21.782], [0.644, 5.332, 18.08], [5.688, 5.114, 22.265], [0.433, 9.245, 21.983], [7.438, 6.523, 21.786], [9.583, 1.962, 15.175], [3.934, 9.245, 21.976], [9.184, 3.674, 23.797], [2.314, 4.022, 18.557], [3.45, 7.181, 16.421], [3.937, 7.776, 23.37], [2.038, 9.314, 18.386], [0.435, 7.779, 23.376], [9.186, 5.115, 22.273], [0.096, 9.334, 12.8], [5.687, 1.231, 23.729], [7.436, 7.775, 23.373], [3.934, 1.27, 21.777], [9.167, 2.533, 19.954], [7.438, 9.243, 21.978], [5.687, 6.481, 23.742], [0.639, 8.202, 14.66], [0.434, 2.527, 23.367], [2.12, 2.633, 20.03], [5.687, 10.359, 22.26], [0.438, 6.526, 21.791], [9.184, 8.926, 23.801], [2.184, 10.362, 22.266], [5.683, 3.673, 23.79], [9.423, 4.033, 18.561], [0.107, 8.233, 18.712], [8.81, 4.733, 16.87], [9.462, 5.316, 20.138], [2.184, 1.235, 23.734], [9.184, 10.363, 22.266], [9.59, 0.818, 16.809], [2.189, 5.116, 22.267], [4.362, 5.55, 14.139], [9.182, 1.232, 23.74], [2.099, 4.0, 14.821], [5.775, 5.524, 20.128], [8.175, 2.239, 17.667], [5.47, 10.066, 16.888], [7.592, 3.317, 15.582], [7.064, 6.426, 13.904], [10.174, 7.209, 16.168], [0.052, 5.16, 15.614], [6.145, 4.829, 15.861], [2.029, 6.45, 15.001], [3.941, 8.238, 18.067], [8.846, 8.113, 17.516], [10.006, 9.854, 15.419], [3.33, 1.853, 15.241], [2.66, 2.5, 11.886], [5.642, 7.994, 20.185], [3.408, 6.025, 10.731], [5.772, 8.513, 12.296]]}, "structure_after_r2SCAN": {"cell_angstrom": [10.5, 10.5, 29.0], "elements": "O Si O Si O O Si Si O Si O Si O O O O Si O O O O Si Si O O O Si O O O O O Si O O O O Si O O O O Si O O Si Si Si O O O Si O O Si O O O O O O Si Si O O O O O Si Si Si Si O O O O O Hf O Hf O Hf O O O O Hf O O O Hf O O O Hf Hf O O O O O Hf O O O Hf O O O O O Hf Hf Hf Hf Hf Hf O O Hf O O O O Hf Hf O Hf O O Hf O Hf O O O O Hf Hf Hf O O O O O Tl Y O O Y O O O Y O Tl Tl O Y Tl", "tags": "1100011110000011101010000110011010101000100101000000110010011111111111001212111211112212122112111112212212221221121221222122121222221111221212111111111111111111", "positions_angstrom": [[2.684, 8.184, 13.105], [7.265, 1.385, 12.69], [5.775, 4.204, 5.46], [0.482, 7.724, 6.103], [7.397, 4.171, 7.47], [2.952, 4.027, 9.902], [5.873, 0.851, 10.109], [6.386, 5.847, 14.982], [2.648, 8.246, 16.294], [7.151, 4.893, 6.023], [1.87, 5.605, 8.339], [2.647, 4.184, 8.349], [4.549, 8.046, 6.361], [10.038, 4.964, 7.335], [6.527, 2.213, 9.447], [8.792, 5.49, 11.915], [6.567, 6.34, 9.64], [0.224, 9.252, 5.559], [7.48, 7.715, 9.72], [6.677, 8.81, 7.474], [5.924, 0.972, 11.75], [1.114, 0.074, 6.012], [10.056, 5.0, 5.704], [2.691, 8.866, 8.264], [0.391, 0.531, 7.38], [9.291, 4.245, 14.229], [3.286, 4.905, 14.135], [0.072, 7.45, 7.679], [1.223, 1.496, 5.23], [10.238, 6.06, 9.847], [8.313, 0.162, 13.018], [8.544, 4.627, 5.199], [3.388, 9.386, 9.718], [0.797, 4.043, 5.223], [5.852, 7.264, 15.606], [3.434, 2.932, 5.515], [6.919, 10.178, 9.784], [5.918, 7.465, 6.992], [4.088, 4.281, 7.614], [10.306, 6.548, 5.221], [3.034, 4.955, 12.572], [8.363, 1.619, 7.565], [0.286, 5.98, 8.359], [9.796, 3.619, 10.259], [2.669, 10.062, 6.065], [9.031, 5.645, 13.478], [9.507, 0.617, 8.187], [7.537, 9.067, 8.82], [5.611, 6.534, 8.285], [2.092, 7.518, 6.051], [8.942, 9.605, 8.292], [4.738, 3.371, 6.417], [8.104, 2.321, 11.642], [9.738, 1.119, 9.709], [7.131, 2.637, 7.954], [1.788, 3.089, 7.477], [7.723, 5.199, 9.613], [5.706, 2.26, 7.188], [6.842, 6.506, 6.055], [10.403, 6.469, 13.742], [4.391, 0.248, 9.641], [9.553, 2.164, 10.934], [7.562, 6.326, 20.08], [5.633, 6.017, 10.893], [10.607, 1.753, 12.077], [4.126, 8.115, 10.322], [1.981, 0.282, 13.356], [2.225, 9.774, 10.827], [1.933, 9.442, 12.413], [9.096, 5.061, 10.432], [1.808, 2.898, 5.839], [3.081, 8.616, 6.699], [2.875, -0.449, 20.056], [2.972, 8.369, 23.697], [1.066, 2.19, 17.762], [6.472, 8.367, 23.692], [6.504, 0.25, 19.712], [1.401, 5.991, 19.627], [8.841, 10.002, 17.673], [4.723, 1.969, 23.259], [4.097, 5.277, 17.684], [4.571, 0.924, 19.416], [6.795, 2.066, 14.058], [3.07, 7.299, 19.884], [4.725, 3.439, 21.868], [8.224, 3.438, 21.877], [8.471, 0.648, 19.419], [2.981, 5.926, 23.641], [8.666, 6.645, 19.006], [1.222, 3.442, 21.88], [8.222, 1.965, 23.263], [9.97, -0.546, 20.064], [4.781, 2.5, 18.205], [9.972, 5.925, 23.648], [4.747, 6.318, 19.508], [1.199, 0.857, 19.629], [4.094, -0.157, 17.866], [1.187, -0.346, 17.94], [3.111, 4.739, 19.989], [2.976, 3.118, 23.688], [8.226, 0.712, 21.677], [10.26, 0.386, 13.541], [4.73, 5.967, 21.682], [1.214, 0.716, 21.682], [1.353, 4.734, 17.963], [6.475, 4.556, 22.165], [1.22, 8.687, 21.883], [8.225, 5.965, 21.686], [9.937, 1.661, 15.109], [4.721, 8.687, 21.876], [9.97, 3.116, 23.696], [3.088, 3.504, 18.322], [4.033, 6.767, 16.306], [4.724, 7.218, 23.269], [2.789, 8.798, 18.356], [1.222, 7.22, 23.276], [9.972, 4.557, 22.172], [0.355, 9.041, 12.762], [6.473, 0.673, 23.629], [8.222, 7.217, 23.273], [4.721, 0.712, 21.677], [9.985, 1.997, 19.908], [8.224, 8.684, 21.878], [6.474, 5.923, 23.642], [1.107, 7.923, 14.664], [1.221, 1.969, 23.267], [2.798, 2.114, 19.767], [6.473, 9.801, 22.16], [1.224, 5.968, 21.691], [9.97, 8.368, 23.701], [2.971, 9.804, 22.165], [6.47, 3.115, 23.689], [10.115, 3.514, 18.482], [0.99, 7.647, 18.716], [9.441, 4.318, 16.863], [10.228, 4.78, 20.061], [2.97, 0.677, 23.633], [9.97, 9.805, 22.166], [10.303, 0.627, 16.774], [2.975, 4.558, 22.166], [4.845, 5.352, 14.466], [9.968, 0.674, 23.64], [2.674, 3.635, 14.937], [6.6, 4.98, 20.01], [8.757, 1.957, 17.717], [6.181, 9.691, 16.688], [8.048, 3.038, 15.662], [7.572, 6.275, 13.95], [10.665, 6.938, 16.155], [0.546, 4.859, 15.567], [6.803, 4.722, 15.99], [2.482, 6.118, 14.954], [4.614, 7.75, 17.977], [9.682, 7.973, 17.716], [10.609, 9.631, 15.361], [3.882, 1.369, 14.907], [2.795, 2.318, 11.711], [6.4, 7.448, 20.075], [3.516, 6.006, 10.791], [5.959, 8.371, 12.324]]}, "run_times": ["melt and quench of 2 cells with the learned potential PET-MAD, 64 runs (160 atoms): 2,143 to 5,660 s each on 4 vCPUs (AMD EPYC, Intel Xeon).", "r²SCAN relaxation, 124 runs (160 atoms): 97 to 1,588 s each on 16 vCPUs (AMD EPYC, Intel Xeon).", "HSE06 single point, 4 runs (160 atoms): 531 to 1,010 s each on 16 vCPUs (AMD EPYC, Intel Xeon)."]}